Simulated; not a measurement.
{"formula": "FeCO3", "space_group": "R-3c", "property": "relaxed structure and ground state", "method": {"name": "PBE0", "program": "dft", "in_general": "The crystal is relaxed with density functional theory in a plane-wave PAW code, using PBE0, a hybrid functional with a quarter of exact exchange, with spin. DFT starts from a learned potential's guess (PET-MAD or PET-OMat) where that lies near the starting structure, and from the starting structure too where the guess goes far. A few collinear magnetic orders are tried wherever a moment survives, and the relaxation keeps the starting symmetry unless such an order lowers it. All this is at 0 K, for perfectly ordered crystals, without zero-point energy, spin–orbit coupling, a Hubbard U or long-range dispersion forces. Here r²SCAN relaxes each crystal first and searches its magnetic orders. PBE0 then relaxes it again on a coarser k-mesh, and its energy is corrected to the usual mesh by the change that r²SCAN shows between the two. In HSE06, where we tested it, that leaves an error of about 2 meV per atom in an insulator, and up to 20 in a metal. Where both functionals give a crystal no moments and a gap of over 0.15 eV, and r²SCAN shows that the coarser mesh displaces its structure, that is corrected in the same way."}, "values": {"volume_Å3_per_atom": 9.81, "density_g_per_cm3": 3.92, "formation_energy_eV_per_atom": -1.572, "band_gap_eV": 4.57, "least_direct_gap_eV": 4.6, "magnetic_order": "antiferromagnetic", "net_spin_moment_μB_per_formula_unit": 0.0, "largest_atomic_spin_moment_μB": 3.5}, "structure": {"cell": {"a": 4.69, "c": 15.447}, "sites": [["Fe", "6b", 0, 0, 0], ["C", "6a", 0, 0, 0.25], ["O", "18e", 0.2728, 0, 0.25]], "relaxed_in": "PBE0", "starting_structure": "a measured one from the Crystallography Open Database", "before_relaxation": {"space_group": "R-3c", "cell": {"a": 4.687, "c": 15.383}, "sites": [["Fe", "6b", 0, 0, 0], ["C", "6a", 0, 0, 0.25], ["O", "18e", 0.2743, 0, 0.25]]}}, "measured": ["Measured at an unlisted temperature: a = 4.687 Å and c = 15.383 Å (Elliot, Acta Crystallographica B, 2010; COD 2104746). The relaxed volume is 0.5% larger. In the measured cell, the relaxed fractional coordinates put every atom within 0.01 Å of its measured place."], "notes_on_the_results": {"notes": ["Relaxed FeCO₃: space group R-3c, 10 atoms in the primitive cell, 9.81 Å³ per atom, 3.92 g/cm³", "Neighbours: Fe has 6 O at 2.15 Å [FeO₆ octahedron]. C has 3 O at 1.28 Å. O has 1 C at 1.28 Å and 2 Fe at 2.15 Å. The shortest Fe–Fe distance is 3.74 Å.", "Formation energy: −1.572 eV per atom, from ferromagnetic bcc Fe (space group Im-3m), graphite (space group P6_3/mmc) and O₂ molecules.", "Magnetism: antiferromagnetic, with no net moment. Spins are opposed in all of the Fe–Fe pairs at 3.74 Å and in none at 4.69 Å. The spins form alternating (001) layers, 2.6 Å apart. The moments within atomic spheres, whose radii are about 0.4 of each atom's shortest bond and so grow with it, are Fe ±3.50 μB. r²SCAN searched the magnetic orders from 11 collinear starts, and its best with opposed spins was then relaxed in PBE0, as were parallel spins. In PBE0 it lies 7.2 meV per Fe below them. In r²SCAN itself, the best order with opposed spins lies 10.3 meV per Fe below parallel spins.", "This order strains the crystal by up to 1.3% and shifts atoms by up to 0.03 Å, which is averaged out in the structure above. Before that averaging, Fe has 6 O (2 at 2.11 and 4 at 2.17 Å).", "r²SCAN had relaxed the crystal to 9.65 Å³ per atom.", "Band gap (PBE0): 4.57 eV, indirect, from Γ to the zone-boundary point k = (0, 0, 1.5). The least direct gap is 4.60 eV, at the zone-boundary point k = (0, 0, 1.5). On this structure r²SCAN's gap is 1.05 eV, and its least direct gap is 1.08 eV. Here k is in the reciprocal axes of the conventional cell."]}, "run_times": {"this_calculation": ["r²SCAN single point, 12 runs: from 3 s (10 atoms, 200 k-points, light settings) to 38 s (20 atoms, 32 k-points, spin-polarised) on 4 vCPUs (AMD EPYC), summing to 3.0 min.", "r²SCAN single point, 15 runs (spin-polarised): from 5 s (20 atoms, 100 k-points, light settings) to 91 s (20 atoms, 256 k-points) on 16 vCPUs, summing to 6.4 min.", "r²SCAN relaxation, 6 runs (spin-polarised): from 17 s (10 atoms, 432 k-points, 5 steps) to 3.9 min (20 atoms, 256 k-points, 8 steps) on 16 vCPUs (AMD EPYC), summing to 11 min.", "r²SCAN relaxation, with its SCF unconverged (20 atoms, 98 k-points, spin-polarised, 2 steps): 85 s on 16 vCPUs (AMD EPYC).", "PBE0 single point, 4 runs (20 atoms, 32 k-points, spin-polarised): 3.5 to 13 min each on 16 vCPUs (AMD EPYC), summing to 29 min.", "PBEsol+U single point, 4 runs (20 atoms, 12 k-points, spin-polarised): 5 to 26 s each on 4 vCPUs (AMD EPYC), summing to 51 s.", "PBEsol+U search for the lowest filling of the orbitals, 2 runs (20 atoms, 12 k-points, spin-polarised, light settings): 23 to 61 s each on 4 vCPUs (AMD EPYC).", "PBE0 relaxation, with its SCF unconverged (20 atoms, 32 k-points, spin-polarised): 79 s on 16 vCPUs (Intel Xeon).", "PBE0 relaxation, 2 runs (20 atoms, 32 k-points, spin-polarised): 18 min (4 steps) and 53 min (6 steps) on 16 vCPUs (AMD EPYC).", "r²SCAN single point with band energies, 3 runs (10 atoms, 384 k-points, spin-polarised): from 32 s (bands at 326 k-points) to 34 s (bands at 51 k-points) on 16 vCPUs (AMD EPYC), summing to 99 s.", "PBE0 single point with band energies (10 atoms, 72 k-points, bands at 3 k-points, spin-polarised): 2.2 min on 16 vCPUs (AMD EPYC).", "Together these used 34 vCPU-hours."]}}